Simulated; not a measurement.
{"formula": "LiNiFeF6", "space_group": "P4_2nm", "property": "magnetic ordering temperature, exchange couplings and magnons", "method": {"name": "r²SCAN+U (U = 2.4 eV on Ni and 2.5 eV on Fe) fit to collinear orders' energies, with a classical Monte Carlo", "program": "The DFT code and UppASD 6.0.2", "known_error": "On oxides and fluorides with a U it was mostly too low, and came within a quarter of the measured ordering temperature for 7 of 9 in our first test but only 1 of 11 in a second, where it gave 0.1 to 2 times the measured one, and it was far too high for a ferromagnetic iodide."}, "notes": ["The couplings are from the energies of collinear orders, with the relaxed crystal held. 12 runs were made, in cells of up to 36 atoms. The k-meshes have 32 to 75 points.", "In a ferrimagnet the Curie–Weiss temperature describes only the susceptibility far above the transition, and says little about the transition itself.", "The Curie–Weiss temperature is much rougher than an ordering temperature, and can have the wrong sign where couplings compete.", "A coupling's neighbours are the number of such pairs that an atom of its first site has, on average.", "With a U the couplings and magnons may still be too strong. Classical spins order too low, which can hide that in the temperature.", "The remaining notes are on the crystal's structure and ground state.", "In our tests on five chlorides and bromides, the gap in r²SCAN with a U was up to 1.5 eV too narrow. We have tested no fluoride, whose gap may be several eV too narrow.", "r²SCAN+U can choose the wrong magnetic order, or give one to a crystal that really has none."], "structure": {"cell": {"a": 4.642, "c": 9.071}, "sites": [["Li", "2a", 0, 0, 0], ["Ni", "2a", 0, 0, 0.3301], ["Fe", "2a", 0, 0, 0.6661], ["F", "4c", 0.1941, 0.1941, 0.503], ["F", "4c", 0.1966, 0.1966, 0.8257], ["F", "4c", 0.204, 0.204, 0.1667]], "relaxed_in": "r²SCAN+U (U = 2.4 eV on Ni and 2.5 eV on Fe)", "starting_structure": "a calculated one from the Alexandria database"}, "values": {"curie_temperature_K": 77, "mean_field_temperature_K": 133, "curie_weiss_temperature_K": -92, "model_keeps_the_order": true, "magnon_bandwidth_meV": 34, "spin_wave_stiffness_meV_Å2": 59, "exchange_stiffness_pJ_per_m": 0.73, "mean_spins_with_what_they_induce_μB": {"Ni": 2.0, "Fe": 5.0}, "chief_couplings": [{"pair": "Ni–Fe", "distance_Å": 3.05, "neighbours": 1, "spins": "opposed", "J_meV": -0.7}, {"pair": "Ni–Fe", "distance_Å": 3.6, "neighbours": 2, "spins": "opposed", "J_meV": -8.7}, {"pair": "Ni–Fe", "distance_Å": 3.6, "neighbours": 2, "spins": "opposed", "J_meV": -8.0}, {"pair": "Ni–Fe", "distance_Å": 5.55, "neighbours": 4, "spins": "opposed", "J_meV": -0.08}]}, "ground_state": {"method": "r²SCAN+U", "program": "dft", "energy_above_hull_meV_per_atom": 0, "magnetic_order": "ferrimagnetic"}, "notes_on_the_results": {"notes": ["They are fitted to E = −Σ J e·e over pairs of unit vectors, so a positive J favours parallel spins. There are 7 couplings, out to 5.6 Å, which take in those of longer bonds. Of the couplings, 3 are too small to tell from none, and taken as none. The fit has no separate term for 3 bonds within that reach, the shortest at 5.60 Å, so their couplings are either missing or taken in by others. The fit misses the energies by 0.07 meV per spin, where those energies span 34 meV per spin.", "All of one atom's couplings add up to: Ni +34.4, Fe +34.4 meV. In such a sum each counts as positive where it favours this order. In the model, parallel spins lie 34 meV per spin above this order, with the structure held.", "In the model this order is stable against every small turn, so no spiral, canting or other order lies lower.", "The magnons are from linear spin-wave theory without anisotropy. Their stiffness is the geometric mean of three principal values that run from 14 to 120 meV Å².", "With the same couplings, quantum spins that all had one S would have mean-field and Curie–Weiss temperatures (S + 1)/S times as large as these classical ones. But the model's moments differ in size, and if the real spins do too, no such factor holds."]}, "run_times": {"this_property": ["r²SCAN+U single point, 11 runs (spin-polarised): from 22 s (18 atoms, 75 k-points) to 48 s (36 atoms, 32 k-points) on 4 vCPUs (Intel Xeon), summing to 6.7 min.", "r²SCAN+U single point (36 atoms, 32 k-points, spin-polarised): 36 s on 16 vCPUs (Intel Xeon).", "UppASD, classical Heisenberg Monte Carlo temperature scan with the model's ground state and spin waves (4 spins and 18 couplings per cell, supercells of some thousands of spins): 28 s on 16 vCPUs (Intel Xeon).", "Together these used 44 vCPU-minutes."]}}